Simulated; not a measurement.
{"formula": "Ni5Ir", "space_group": "P-62m", "property": "magnetic moments under pressure", "method": {"name": "r²SCAN, from cells of slightly less and more volume with the shape and atoms relaxed, at 0 K", "program": "dft", "known_error": "In our tests of r²SCAN on three strongly magnetic metals, the net moment's fall with pressure was within 12% of the measured one in two of them, but three times too small in YFe₂, and in 29 crystals whose d ln m/d ln V was 1 or more, another meta-GGA found no magnetic order in half, and typically differed by a factor of two in the rest."}, "notes": ["The values leave out spin–orbit coupling.", "The remaining notes are on the crystal's structure and ground state.", "The magnetic orders were compared without spin–orbit coupling, which is strong on Ir, and can change which is lowest.", "r²SCAN can give a metal moments that are too large, or that the real one lacks, and can choose the wrong order."], "structure": {"cell": {"a": 4.356, "c": 4.116}, "sites": [["Ni", "2c", "1/3", "2/3", 0], ["Ni", "3g", 0.3398, 0, 0.5], ["Ir", "1a", 0, 0, 0]], "relaxed_in": "r²SCAN", "starting_structure": "a calculated one from the Alexandria database"}, "values": {"log_moment_slope_with_log_volume": 0.66, "hydrostatic_bulk_modulus_GPa": 240}, "ground_state": {"method": "r²SCAN", "program": "dft", "energy_above_hull_meV_per_atom": 27, "magnetic_order": "ferromagnetic"}, "notes_on_the_results": {"notes": ["With 2% less and more volume (steps of 0.02 in ln V), and the shape and atoms relaxed, in the same magnetic order, the pressure changes by +5.05 and −4.57 GPa, which is a bulk modulus of 240 GPa. Each 1% of volume changes a by 0.33% and c by 0.34%.", "The integral of the spin density's size, which is 0.92 μB per atom, changes by −1.30% when squeezed and by +1.33% when stretched, so d ln m/d ln V is 0.66. The net moment changes by −0.043 and +0.045 μB per formula unit.", "The remaining notes are on the crystal's structure and ground state.", "Another structure of this formula, one from Alexandria in space group C2/m, lies 13 meV per atom below the crystal."]}, "run_times": {"this_property": ["r²SCAN relaxation in a fixed cell, 5 runs (6 atoms, 12×12×12 k-mesh, spin-polarised): from 15 s (1 step) to 27 s (3 steps) on 16 vCPUs (AMD EPYC), summing to 1.9 min."]}}